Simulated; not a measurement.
{"step": "SiFI2* → SiI2* + F*", "face": "CoSi(100)", "about": "Part of a network of reactions for the thermal atomic layer deposition of CoSi on itself. The slab was cut from the crystal at rev-vdW-DF2's lattice (a = 4.419 Å), and is 7.5 Å thick, with its lowest 50% of atoms held and Co and Si outermost. In rev-vdW-DF2 it had the lowest surface energy, by only 1 to 3%, of 29 endings of 6 low-index faces that aren't polar, each in its smallest cell, at chemical potentials midway between those of the film's equilibria with its two neighbouring solids. In rev-vdW-DF2's tests of this slab with Cl, CO and an adatom, a finer k-mesh than the energies' moved an energy of adsorption by up to 0.008 eV (0.5%), a wider cell (where the site was the same) by 0.005 eV (0.3%), and more held layers by 0.01 eV (0.7%), where the percentages are of those energies' mean size. The clean slab has no moment in rev-vdW-DF2, but r²SCAN+rVV10 has a magnetic state that is 20 meV an atom lower, which isn't used.", "method": "Plane-wave PAW DFT in our DFT code. rev-vdW-DF2 made the structures and vibrations, from starts that learned potentials proposed, and r²SCAN+rVV10, optB88-vdW and RPBE are single points on those structures. optB88-vdW is close kin to rev-vdW-DF2, so their agreement shows little, and RPBE has no dispersion, so it binds large fragments too weakly. A star marks what is adsorbed. Each fragment is alone in its cell on a clean face, where a film that grows is crowded and rough. Energies are electronic, with no zero-point energy unless they say so. The slab is Co48Si48, with its lowest 48 atoms held, in a cell of 1.17 nm² by 25 Å, with a dipole correction. Its k-mesh is 2×2 shifted for structures and 3×3 for energies, which are extrapolated from a Gaussian smearing of 0.2 eV. Each energy had a search for lower electronic states. rev-vdW-DF2's also tested for a magnet, and the other methods have spin only where it found one. Wavenumbers are with the slab held still, so by the reduced mass the stretch of a bond to one of its atoms is too low, by up to about half where that atom is much the lighter. Reactants and products are each at their lowest found, and apart, from runs that aren't among those timed here. Atoms count as bonded within 1.22 times the sum of their covalent radii plus 0.1 Å, and hollows of different stacking aren't told apart.", "search": "The learned potential PET-MAD began 18 scans and 40 guesses with the bonds half made, and refined the lowest, which it also tried at 24 other places. Another learned potential climbed from 32 copies of the lowest tops. DFT tried 1 of the lowest paths, and a lower one may exist. Moves between sites and conformers are taken to be faster than the step. One calculator jumped between all these structures, which is the likely cause of any warning on its trajectory's energy.", "known_errors": ["Against 15 barriers of small molecules on Ru, Rh, Ir and NiAl, derived from measurements (three are those of functionals that match molecular beams, one of them RPBE), the mean absolute error was 0.41 eV (46% of the mean size) in rev-vdW-DF2, 0.50 (55%) in r²SCAN+rVV10, 0.35 (39%) in optB88-vdW and 0.16 (18%) in RPBE. On average rev-vdW-DF2 put the 7 from the gas 0.56 eV (77%) too low, the 5 splittings on the surface 0.29 eV (31%) too low and the 3 recombinations 0.28 eV (22%) too high. In rev-vdW-DF2, 29 differences between them of over 0.2 eV (0.87 on average) were 58% off, and 86% had the right sign. So rev-vdW-DF2 missed our pass mark (0.2 eV and 25%, with differences under 50% off and 85% right in sign). RPBE met it. Trends between faces are barely tested. No measured case had a halogen, a precursor or a large ligand, or was on Mo or a silicide.", "A random 162 steps were searched again on PET-MAD alone, about three times as hard and from another seed. In rev-vdW-DF2 its top was over 0.1 eV lower (about 14% of a typical barrier) in 24, and that much higher in 11. Only 10 of the lower ones were converged saddles that lead to the products, and those were at most 0.5 eV lower.", "As a test of the program alone, VASP made r²SCAN+rVV10 single points on the same structures for 1099 steps of smaller fragments without spin. Its barriers differed from our DFT code's by a mean 0.004 eV (0.6% of their mean size), and by at most 0.03."], "outcome": "The top is a saddle that was converged on DFT's forces, with a negative curvature along its mode. DFT relaxations from its two sides gave the structures before and after it. Those could stop at 0.05 eV/Å, so either may be a shelf and no true minimum.", "top_above_the_reactants_eV": {"r²SCAN+rVV10": 1.74, "optB88-vdW": 1.7, "RPBE": 1.7}, "reaction_energy_eV": {"rev-vdW-DF2": 0.17, "r²SCAN+rVV10": 0.1, "optB88-vdW": 0.24, "RPBE": 0.19, "range": "0.14 eV, 80% of their mean size (0.14 eV without RPBE)", "signs": "agree"}, "rates": {"about": "By transition-state theory, at kT/h over the highest in free energy of the top and the two sides, with no tunnelling, diffusion or count of equivalent paths. Where two fragments meet, a constant is per site, and is to be multiplied by both coverages. The adsorbate's atoms vibrate harmonically on a rigid slab, with imaginary modes and those under 50 cm⁻¹ raised to that, which understates the entropy of what is loosely bound.", "°C": [200, 300, 400], "forward": {"rev-vdW-DF2_zero_point_change_to_the_top_eV": -0.04, "rev-vdW-DF2_prefactor_over_the_top_at_300_°C_per_s": "7.9e+12", "log10_rate_constant_per_s": {"rev-vdW-DF2": [-4.0, -1.0, 1.1], "r²SCAN+rVV10": [-5.2, -2.0, 0.2], "optB88-vdW": [-4.9, -1.7, 0.5], "RPBE": [-4.8, -1.7, 0.5], "range": [1.2, 1.0, 0.9], "range_without_RPBE": [1.2, 1.0, 0.9]}}, "backward": {"rev-vdW-DF2_zero_point_change_to_the_top_eV": -0.02, "rev-vdW-DF2_prefactor_over_the_top_at_300_°C_per_s": "6.5e+12", "log10_rate_constant_per_s": {"rev-vdW-DF2": [-2.5, 0.2, 2.1], "r²SCAN+rVV10": [-4.5, -1.4, 0.7], "optB88-vdW": [-2.5, 0.2, 2.1], "RPBE": [-3.0, -0.2, 1.8], "range": [2.0, 1.6, 1.4], "range_without_RPBE": [2.0, 1.6, 1.4]}}}, "in_rev-vdW-DF2": {"apart": {"SiFI2*": "Si to 1 Co; I to 1 Co (×2)", "F*": "F to 1 Si", "SiI2*": "I to 1 Co; Si to 2 Co and 2 Si; I to 1 Co and 1 Si"}, "along_the_path": {"before": {"eV_against_the_top_on_the_structures_mesh": -1.63, "bonded": "Si to 1 Co; I to 1 Co (×2)"}, "top": {"eV_against_the_top_on_the_structures_mesh": 0.0, "parting_F1–Si2_Å": 2.5, "bonded": "F to 1 Co; Si to 2 Co and 3 Si; I to 1 Co (×2)"}, "after": {"eV_against_the_top_on_the_structures_mesh": -1.49, "parting_F1–Si2_Å": 4.51, "bonded": "F to 1 Si; Si to 2 Co and 2 Si; I to 1 Co and 1 Si; I to 1 Co"}}, "at_the_top": {"bonds_to_the_slab_Å": {"F1–Co(s)": [1.92], "Si2–Co(s)": [2.3, 2.3], "Si2–Si(s)": [2.71, 2.83, 2.88], "I3–Co(s)": [2.58], "I4–Co(s)": [2.6]}, "own_bonds_Å": {"Si2–I3": 2.85, "Si2–I4": 2.73}, "bader_charge_e": -0.49, "bader_charges_e": {"F1": -0.68, "Si2": 0.65, "I3": -0.22, "I4": -0.24}, "work_function_eV": {"clean": 4.79, "with_it": 5.04}, "d_band_centre_of_the_bonded_atoms_when_clean_eV": -1.12, "largest_move_of_a_slab_atom_Å": 0.22, "wavenumbers_cm-1": "179i 31 33 41 54 96 100 106 177 205 298 402", "structure_Å": "F1 0.00 0.00 1.96; Si2 2.38 -0.48 1.37; I3 3.21 2.01 2.49; I4 3.32 -2.75 2.56; Co(s) 0.46 -0.33 0.12; Co(s) 2.90 -0.84 -0.84; Si(s) 1.81 1.37 -0.77; Si(s) 4.55 0.68 -0.03; Si(s) 1.30 -2.50 -0.09; Co(s) 3.43 2.79 0.04; Co(s) 3.46 -3.39 0.04"}}, "run_times": ["a search for a fragment's poses with the learned potential PET-MAD (100 atoms): 578 s on 16 vCPUs (Intel Xeon).", "a search for a step's saddles with the learned potential PET-MAD (100 atoms): 1,796 s on 16 vCPUs (AMD EPYC).", "rev-vdW-DF2 search for a saddle and its ends in our DFT code, with the learned potential PET-MAD choosing the steps, 2 runs (100 atoms): 539 to 998 s each on 16 vCPUs (AMD EPYC).", "rev-vdW-DF2 relaxation of a slab in our DFT code (96 atoms): 26 s on 16 vCPUs (AMD EPYC).", "rev-vdW-DF2 single point on a slab in our DFT code, with a search for lower electronic states, 3 runs (96 to 100 atoms): 18 to 487 s each on 16 vCPUs (AMD EPYC).", "r²SCAN+rVV10 single point on a slab in our DFT code, with a search for lower electronic states, 2 runs (96 to 100 atoms): 173 to 240 s each on 16 vCPUs (AMD EPYC, Intel Xeon).", "optB88-vdW single point on a slab in our DFT code, with a search for lower electronic states, 2 runs (96 to 100 atoms): 42 to 47 s each on 16 vCPUs (AMD EPYC).", "RPBE single point on a slab in our DFT code, with a search for lower electronic states, 2 runs (96 to 100 atoms): 36 to 56 s each on 16 vCPUs (AMD EPYC).", "searches for saddles and their ends with a learned potential, and not DFT (100 atoms): 22 s on one shared H100.", "rev-vdW-DF2 force constants of an adsorbate by finite differences in our DFT code (100 atoms): 789 s on 16 vCPUs (Intel Xeon)."]}